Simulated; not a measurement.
{"formula": "CuAu", "space_group": "Pm-3m", "property": "orbital make-up of the electronic states", "method": {"name": "r²SCAN, with Löwdin's projections of the states", "program": "our DFT code", "known_error": "In our tests on 61 crystals, our DFT code and VASP agreed within 0.05 eV on a centre and 1 point on a share nine times in ten, but another choice of orbitals often changes a share by 10 to 60% of itself, and typically moves a centre by 0.1 eV, or by 0.3 for an early metal's d and 0.7 for a metal's p."}, "notes": ["Our DFT code projects the states on free atoms' orbitals, made orthogonal by Löwdin's method, and our own script averages over energy, so counts and shares are approximate.", "A shell's centre is the mean energy of the middle 80% of its filled states, over all its element's atoms, and its marks are the means around their 10% and 90% points. Its count includes its share of the bonds, so a formally empty shell has one too.", "Energies are from the Fermi level, and states are counted down to −12 eV. A shell may have gaps between its marks, so its centre is a mean and needn't be a level. Weight in a distant band can pull a mark far out, and the centre too.", "Densities of states are of both spins, and are converged to about 5%, except beside narrow peaks and in dips. Those at the Fermi level are averaged over about 0.1 eV, so beside a steep edge they take in its tail.", "These states are calculated without spin–orbit coupling, which would split Au 5d."], "caution": "Some of these results are doubtful; see the notes after them.", "values": {"filled_shells": {"Cu 3d": {"electrons_per_atom": 9.8, "centre_eV": -2.56, "lower_mark_eV": -4.7, "upper_mark_eV": -1.8}, "Au 5d": {"electrons_per_atom": 9.8, "centre_eV": -4.77, "lower_mark_eV": -6.4, "upper_mark_eV": -2.3}}, "states_at_the_fermi_level_per_eV_per_atom": 0.28, "mean_states_per_eV_per_atom_in_ranges_from_the_fermi_level": {"−1.5 to 0 eV": 0.31, "−0.3 to 0 eV": 0.29, "0 to 0.3 eV": 0.28, "0 to 1.5 eV": 0.26}, "shares_at_the_fermi_level_percent": {"Cu 3d": 19, "Au 5d": 14, "the rest": 67}, "states_at_the_fermi_level_per_eV_per_atom_of_its_element": {"Cu 3d": 0.11, "Au 5d": 0.078}}, "structure": {"cell": {"a": 3.073}, "sites": [["Cu", "1a", 0, 0, 0], ["Au", "1b", 0.5, 0.5, 0.5]], "relaxed_in": "r²SCAN", "starting_structure": "a calculated one from the Alexandria database"}, "ground_state": {"method": "r²SCAN", "program": "our DFT code", "energy_above_hull_meV_per_atom": 5, "magnetic_order": "none"}, "notes_on_the_results": {"notes": ["Within 1.5 eV of the Fermi level the density of states, per eV and atom and averaged over about 0.1 eV, is highest (0.75) at the lower end of that range. Within 1.5 eV of the Fermi level it is lowest (0.24) at the upper end of that range.", "The rest of the states lies in shells that aren't named, such as most elements' outer s, or in no orbital, as between the atoms. At the Fermi level it is so large that the named shells are a poor description. Most metals' empty p shells aren't projected on, so their neighbours' counts and shares take in part of that weight.", "The remaining notes are on the crystal's structure and ground state.", "The crystal lies 5 meV per atom above another structure of this formula, a measured one (COD 9004223) in space group P4/mmm."]}, "run_times": {"this_property": ["Our DFT code, r²SCAN single point with density of states (2 atoms, 12×12×12 k-mesh, 21×21×21 k-mesh for the density of states): 6 s on 4 vCPUs (Intel Xeon)."]}}